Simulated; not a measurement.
{"formula": "Ca2V3O8", "space_group": "C2/m", "property": "magnetic ground state among collinear orders", "method": {"name": "r²SCAN+U (U = 1 eV on V)", "program": "dft", "known_error": "On oxides and halides with a U in our tests, it told rightly whether a magnet has a net moment or is an antiferromagnet in 158 of 184, missed measured ordered moments by 0.3 μB on average, and gave an order to 10 of 11 that really have none."}, "notes": ["The moments are spins alone, and a site's is that within a sphere whose radius is about 0.4 of its atom's shortest bond.", "A label such as V1 counts that element's sites, in the structure's order.", "A U can give moments to a compound with one d electron that really has none, as it does the metal SrVO₃, and VO₂, whose ions really pair."], "caution": "Some of these results are doubtful; see the notes after them.", "structure": {"cell": {"a": 11.137, "b": 6.19, "c": 4.872, "beta": 111.26}, "sites": [["Ca", "4i", 0.2758, 0, 0.8403], ["V", "2a", 0, 0, 0], ["V", "4h", 0, 0.2707, 0.5], ["O", "4i", 0.0996, 0, 0.3934], ["O", "4i", 0.3975, 0, 0.5454], ["O", "8j", 0.1039, 0.2183, 0.8867]], "relaxed_in": "r²SCAN+U (U = 1 eV on V)", "starting_structure": "a calculated one from the Materials Project"}, "values": {"magnetic_order": "ferromagnetic", "kind_of_order_is_decided_in_this_method": false, "net_moment_μB_per_formula_unit": 3.0, "magnetisation_T": 0.22, "site_moments_μB": {"V1": 0.79, "V2": 0.81, "O1": -0.04}, "list_of_orders": [{"order": "parallel spins", "energy_meV_per_magnetic_atom": 0}, {"order": "spins opposed in none of the V2–V2 pairs at 2.84 Å, none of the V1–V2 pairs at 2.96 Å, all at 5.40 Å and all of the V2–V2 pairs at 5.57 Å", "energy_meV_per_magnetic_atom": 0.4}, {"order": "spins opposed in none of the V2–V2 pairs at 2.84 Å, half of the V1–V2 pairs at 2.96 Å, half at 5.40 Å and none of the V2–V2 pairs at 5.57 Å", "energy_meV_per_magnetic_atom": 5.6}, {"order": "spins opposed in all of the V2–V2 pairs at 2.84 Å, none of the V1–V2 pairs at 2.96 Å, half at 5.40 Å and half of the V2–V2 pairs at 5.57 Å", "energy_meV_per_magnetic_atom": 8.2}]}, "ground_state": {"method": "r²SCAN+U", "program": "dft", "energy_above_hull_meV_per_atom": 23}, "notes_on_the_results": {"notes": ["By their coarse meshes of k-points, the list's energies can be several meV off.", "The magnetic order is undecided, since the lowest states are too close to rank with confidence. One of them has opposed spins and no net moment, and the values are for another.", "This is the lowest state found from 14 collinear starts. The list's distances and energies, per V, are from rougher runs with fewer k-points, on the structure relaxed from parallel spins. With the full k-points, and relaxed only where that promised a gain, the best other state lies 0.4 meV per V higher. The gap depends on the order: in r²SCAN+U and on the same k-points, another state, with opposed spins and no net moment, has a gap that is 0.08 eV wider. The list leaves out further states, from +5.7 up.", "The electrons with a U may settle in several states, and this is the lowest that a search found in this cell."]}}